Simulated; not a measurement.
{"formula": "Ti2MnPd9", "space_group": "P4/mmm", "property": "electric field gradients and quadrupole couplings", "method": {"name": "r²SCAN", "program": "our DFT code", "known_error": "In our tests on 74 crystals, none a known magnet or with a U, 83 quadrupole couplings lay typically 10% from the measured ones, but small ones can be far off, and in four salts with nearly degenerate d orbitals Fe's Mössbauer splittings were mostly 1.6 to 3 times too large."}, "notes": ["The gradients are for atoms at rest. Vzz is the tensor's principal value of largest size. A coupling is the size of eQVzz/h, for the isotope's tabulated quadrupole moment Q (Stone, IAEA, INDC(NDS)-0833, 2021). A site's number counts its element's sites in the structure's order.", "The gradients are those of the magnetic state, whose order, uneven filling of the orbitals or slight distortion can give a site a gradient or an asymmetry that the structure's symmetry forbids. Where it makes a site's atoms differ, the largest is given. An NQR line leaves out the hyperfine field of that order, which would split it.", "The remaining notes are on the crystal's structure and ground state.", "r²SCAN can give a metal moments that are too large, or that the real one lacks, and can choose the wrong order."], "caution": "Some of these results are doubtful; see the notes after them.", "values": {"sites": {"Ti": {"Vzz_1e21_V_per_m2": -0.07, "asymmetry": 0.0, "isotope": "49Ti", "quadrupole_coupling_size_MHz": 0.445, "highest_NQR_line_MHz": 0.095}, "Mn": {"Vzz_1e21_V_per_m2": 0.72, "asymmetry": 0.0, "Vzz_axis": "along c", "isotope": "55Mn", "quadrupole_coupling_size_MHz": 5.75, "highest_NQR_line_MHz": 1.73}, "Pd1": {"Vzz_1e21_V_per_m2": -3.67, "asymmetry": 0.0, "isotope": "105Pd", "quadrupole_coupling_size_MHz": 58.6, "highest_NQR_line_MHz": 17.6}, "Pd2": {"Vzz_1e21_V_per_m2": -7.47, "asymmetry": 0.16, "isotope": "105Pd", "quadrupole_coupling_size_MHz": 119, "highest_NQR_line_MHz": 35.6}, "Pd3": {"Vzz_1e21_V_per_m2": -7.91, "asymmetry": 0.0, "isotope": "105Pd", "quadrupole_coupling_size_MHz": 126, "highest_NQR_line_MHz": 37.8}, "Pd4": {"Vzz_1e21_V_per_m2": -6.47, "asymmetry": 0.23, "isotope": "105Pd", "quadrupole_coupling_size_MHz": 103, "highest_NQR_line_MHz": 30.7}}}, "structure": {"cell": {"a": 3.896, "c": 11.707}, "sites": [["Ti", "2g", 0, 0, 0.3291], ["Mn", "1a", 0, 0, 0], ["Pd", "1c", 0.5, 0.5, 0], ["Pd", "2e", 0, 0.5, 0.5], ["Pd", "2h", 0.5, 0.5, 0.3358], ["Pd", "4i", 0, 0.5, 0.1712]], "relaxed_in": "r²SCAN", "starting_structure": "a calculated one from the Alexandria database"}, "ground_state": {"method": "r²SCAN", "program": "our DFT code", "energy_above_hull_meV_per_atom": 0, "magnetic_order": "ferromagnetic"}, "notes_on_the_results": {"notes": ["By Löwdin's projections, Mn's d orbitals hold 5.41 electrons, and dxy + dx²−y² − (dxz + dyz)/2 − dz² is +0.01, with z along the axis of Vzz. These counts move charge from anions to cations, so they compare only between sites with like neighbours, and to about 0.03 electron. A positive imbalance makes Vzz more positive, but uneven p orbitals, which aren't counted, often outweigh it.", "The gradient at Pd1, Pd2, Pd3 and Pd4 is what is left of large parts that cancel. In our repeats of gradients over 0.3 × 10²¹ V/m² that passed our other checks, our DFT code's and VASP's sizes differed by over a quarter at 3 of 36 sites of Pd and 12 of 55 of Pt.", "At Ti, Pd1, Pd2, Pd3 and Pd4, a coarser mesh of k-points may change the gradient by up to a quarter, or by 0.04 × 10²¹ V/m² where it is small."]}, "run_times": {"this_property": ["Our DFT code, r²SCAN single point with electric field gradients, 2 runs (12 atoms, spin-polarised): 31 s (486 k-points) and 52 s (1,024 k-points) on 16 vCPUs (AMD EPYC).", "Our DFT code, r²SCAN single point (12 atoms, 648 k-points, spin-polarised): 39 s on 16 vCPUs (AMD EPYC).", "Together these used 33 vCPU-minutes."]}}